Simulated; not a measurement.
{"formula": "Ti7GaN2", "space_group": "Fm-3m", "property": "plasma frequency and Fermi velocity", "method": {"name": "r²SCAN", "program": "The DFT code and BoltzTraP2 26.3.1", "known_error": "In our tests on 28 metals, its plasma frequencies missed the measured ones by 13% in the median and were mostly too high, most of all in the magnets Fe and FeSn, at 1.7 and 2.6 times the measured."}, "notes": ["BoltzTraP2 interpolated the bands from 145 irreducible k-points. The sums over the Fermi surface are at 300 K, without spin–orbit coupling. The plasma frequency is Drude's, unscreened. All electrons are taken to have one mean free path λ, which isn't calculated. Correlations that make electrons heavier are left out.", "These are the figures of the magnetic order that is given, and can change much with that order.", "The remaining notes are on the crystal's structure and ground state.", "r²SCAN can give a metal moments that are too large, or that the real one lacks, and can choose the wrong order."], "structure": {"cell": {"a": 8.257}, "sites": [["Ti", "4a", 0, 0, 0], ["Ti", "24d", 0, 0.25, 0.25], ["Ga", "4b", 0.5, 0.5, 0.5], ["N", "8c", 0.25, 0.25, 0.25]], "relaxed_in": "r²SCAN", "starting_structure": "a calculated one, made by putting other elements into a structure from the Materials Project or the Crystallography Open Database and relaxing it with the learned potential PET-OMat"}, "values": {"plasma_frequency_eV": 2.69, "rms_fermi_velocity_1e5_m_per_s": 2.33, "resistivity_times_mean_free_path_1e-16_ohm_m2": 17.1, "spin_polarisation_of_current_percent": -25}, "ground_state": {"method": "r²SCAN", "program": "dft", "energy_above_hull_meV_per_atom": 71, "magnetic_order": "ferromagnetic"}, "notes_on_the_results": {"notes": ["The mean plasma frequency is 1.65 eV for the majority spin and 2.13 eV for the minority spin, which add in squares. In these sums the two spins have 0.15 and 0.57 states per eV and atom, with root-mean-square velocities of 3.12 and 2.07 × 10⁵ m/s. With one relaxation time, the current's spin polarisation is 25%, in favour of the minority spin."]}, "run_times": {"this_property": ["r²SCAN single point with band energies, 5 runs (10 atoms, 1,024 k-points, spin-polarised): from 7 s (bands at 29 k-points) to 14 s (bands at 320 k-points) on 16 vCPUs (AMD EPYC), summing to 55 s.", "BoltzTraP2, band interpolation and Boltzmann transport, 3 runs (10 atoms, 10 bands): from 6 s (29 irreducible k-points) to 7 s (145 irreducible k-points) on 4 vCPUs (AMD EPYC), summing to 19 s.", "Together these used 16 vCPU-minutes."]}}